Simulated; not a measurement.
{"material": "ZrRh₃ on O-terminated diamond(001)", "family": "contacts to diamond", "design": {"semiconductor": "diamond", "face": "(001)", "contact": "ZrRh3", "termination": "O"}, "name": "ZrRh₃ on O-terminated diamond(001)", "semiconductor": "diamond", "semiconductor_face": "(001)", "contact": "ZrRh3", "contact_structure": "relaxed from COD 1539035", "contact_space_group": "Pm-3m", "spin": "none, so any magnetic order is left out", "terminating_element": "O", "segregated_element": null, "method": "Periodic cells of alternating semiconductor and contact, each with two interfaces and its own orientation of the contact, which takes the strain. The learned potential PET-MAD chose each cell's endings and arrangement. Our DFT code then relaxed all but the semiconductor's middle in r²SCAN (PAW, 480 eV). A barrier joins r²SCAN's Fermi level to the bulk's HSE06 band edges through the electrostatic potential in that middle, with spin–orbit coupling in the valence edge. It and the interface energy are means of the cell's two interfaces. The interface energy is against the bulk semiconductor and the strained contact, whose strain energy is the learned potential's, at the chemical potentials given, which are in the middle of any range that is left free, and against the pure element for any added atoms. That with no reservoir has each cell at the potentials that favour it least, of those that the two crystals allow. A relaxation has settled once its forces are under 0.12 eV/Å and the next step promises under 0.03 eV, or once they are under 0.35 eV/Å and two steps have gained under 0.03 eV.", "check_against_measurements": {"summary": "This method failed its comparison with measurements on such contacts. Against published hole barriers of 38 contacts on bare or terminated diamond, it was 0.62 eV off (root mean square), and 0.31 eV too high on average. The difference between two contacts or terminations was 0.66 eV off, which ties with the 0.67 eV of predicting none. Compounds and interface energies are unchecked. That comparison came before terminated faces were made to keep their order, and a rerun of most of those cases was no better. The calculated gap is 5.30 eV, against a measured 5.47 (as quoted by Baumann and Nemanich, Journal of Applied Physics 83, 2072, 1998). So these values are this method's, and aren't known to be a real contact's.", "properties": {}}, "notes": ["with one cell, the barrier is that of the arrangement found, and another search could give a different one", "the interface energy includes the added atoms' binding, against their own gas or crystal, so it can be negative", "every interface is clean and at 0 K; the search lets the outer 3 to 4 Å of each crystal mix, which for a reactive metal can take up most or all of the contact, as that may be only 11 Å thick", "the search is short and can miss the lowest arrangement, and the barriers have no image lowering or band bending", "the k-mesh is shifted to leave out the zone's centre, so states at a band's very edge aren't sampled; a negative barrier means that the Fermi level lies in the band, and its size is rough", "VASP supplied the band edges' small steps from the k-mesh to the true extrema, and the spin–orbit shift", "each face has one terminating atom for each of its outer atoms, and the search favoured arrangements that keep that layer on it under the contact"], "electron_barrier_eV": 3.44, "hole_barrier_eV": 1.85, "hse06_band_gap_eV": 5.3, "interface_energy_J_per_m2": -2.61, "interface_energy_with_no_reservoir_J_per_m2": -2.11, "values_are": "means over the cells", "cells_without_a_result": 0, "barrier_standard_error_eV": 0.52, "barrier_standard_error_is": "from the 0.52 eV by which such a contact's cells usually scatter", "chemical_potentials_against_the_elements_eV": {"C": 0.0, "Zr": -1.49, "Rh": -0.5}, "cells": [{"contact_face": "(100)", "contact_strains_percent": [1.3, 1.3], "area_angstrom2": 31.7, "formula": "C85O10Rh20Zr8", "electron_barrier_eV": 3.44, "hole_barrier_eV": 1.85, "interface_energy_J_per_m2": -2.61, "k_mesh": [6, 6, 1], "largest_force_eV_per_angstrom": 0.217, "relaxation_settled": true, "thickest_mixed_layer_angstrom": 0.0, "contact_atoms": 28, "contact_atoms_over_3.6_angstrom_from_the_semiconductors": 20, "structure_from_the_learned_potential": {"lattice_angstrom": [[2.518, 5.035, 0.0], [-5.035, 2.518, 0.0], [0.632, 2.137, 31.689]], "species": ["Rh", "Rh", "Rh", "Rh", "Rh", "Zr", "Rh", "Zr", "O", "O", "O", "O", "O", "C", "C", "C", "C", "C", "C", "C", "C", "C", "C", "C", "C", "C", "C", "C", "C", "C", "C", "C", "C", "C", "C", "C", "C", "C", "C", "C", "C", "C", "C", "C", "C", "C", "C", "C", "C", "C", "C", "C", "C", "C", "C", "C", "C", "C", "C", "C", "C", "C", "C", "C", "C", "C", "C", "C", "C", "C", "C", "C", "C", "C", "C", "C", "C", "C", "C", "C", "C", "C", "C", "C", "C", "C", "C", "C", "C", "C", "C", "C", "C", "C", "C", "C", "C", "C", "O", "O", "O", "O", "O", "Zr", "Zr", "Rh", "Rh", "Rh", "Rh", "Rh", "Rh", "Zr", "Zr", "Rh", "Rh", "Rh", "Rh", "Rh", "Rh", "Zr", "Zr", "Rh", "Rh"], "cartesian_positions_angstrom": [[0.383, 2.927, -11.956], [-0.856, 0.462, -11.946], [-2.21, 4.248, -11.948], [-3.417, 1.76, -11.942], [-1.538, 2.308, -10.159], [-0.312, 4.746, -10.111], [-2.758, 6.23, -10.093], [-3.974, 3.758, -9.673], [-2.608, 4.888, -8.446], [2.429, 5.055, -8.429], [-0.029, 2.537, -8.403], [-2.735, 2.46, -8.262], [-0.095, 5.067, -8.241], [-2.976, 5.018, -7.114], [2.064, 5.037, -7.098], [0.382, 2.521, -7.078], [-2.552, 2.502, -7.047], [0.421, 5.045, -7.029], [-2.57, 3.776, -6.272], [-2.6, 6.279, -6.285], [-0.011, 1.256, -6.243], [0.082, 3.783, -6.224], [-2.446, 1.254, -6.222], [-1.278, 6.283, -5.404], [-1.245, 3.802, -5.4], [-3.796, 3.728, -5.327], [-1.238, 1.308, -5.306], [1.27, 3.768, -5.282], [-1.26, 5.039, -4.486], [-3.785, 2.492, -4.461], [-1.256, 2.542, -4.454], [-3.777, 5.026, -4.434], [1.267, 5.046, -4.428], [0.0, 5.036, -3.561], [-2.518, 2.518, -3.561], [-2.518, 5.036, -3.561], [0.0, 0.0, -3.561], [0.0, 2.518, -3.561], [0.0, 6.294, -2.67], [-2.518, 3.777, -2.67], [-2.518, 6.294, -2.67], [0.0, 1.259, -2.67], [0.0, 3.777, -2.67], [1.259, 3.777, -1.78], [-1.259, 1.259, -1.78], [-1.259, 3.777, -1.78], [-1.259, 6.294, -1.78], [-3.777, 3.777, -1.78], [1.259, 5.036, -0.89], [-1.259, 2.518, -0.89], [-1.259, 5.036, -0.89], [-3.777, 2.518, -0.89], [1.259, 2.518, -0.89], [-2.518, 5.036, 0.0], [0.0, 0.0, 0.0], [0.0, 2.518, 0.0], [0.0, 5.036, 0.0], [-2.518, 2.518, 0.0], [-2.518, 6.294, 0.89], [0.0, 1.259, 0.89], [0.0, 3.777, 0.89], [-2.518, 1.259, 0.89], [-2.518, 3.777, 0.89], [-1.259, 3.777, 1.78], [-1.259, 6.294, 1.78], [-3.777, 3.777, 1.78], [1.259, 3.777, 1.78], [-1.259, 1.259, 1.78], [-1.259, 5.036, 2.67], [-3.777, 2.518, 2.67], [1.259, 2.518, 2.67], [1.259, 5.036, 2.67], [-1.259, 2.518, 2.67], [0.0, 2.518, 3.561], [0.0, 5.036, 3.561], [-2.518, 2.518, 3.561], [-2.518, 5.036, 3.561], [0.0, 0.0, 3.561], [-2.528, 3.786, 4.434], [0.016, 3.774, 4.429], [-0.026, 1.262, 4.45], [-2.495, 6.29, 4.457], [0.007, 6.288, 4.479], [-1.244, 3.779, 5.28], [-3.835, 3.803, 5.3], [1.308, 3.758, 5.32], [-1.278, 1.269, 5.393], [-1.238, 6.28, 5.393], [-3.779, 2.597, 6.208], [-1.267, 2.596, 6.22], [1.251, 2.509, 6.235], [1.266, 4.983, 6.263], [-1.244, 4.952, 6.276], [-2.543, 2.966, 7.011], [-2.501, 7.511, 7.04], [-0.006, 2.894, 7.07], [-2.521, 4.596, 7.081], [0.034, 4.574, 7.113], [-2.607, 2.456, 8.232], [-2.455, 7.241, 8.235], [-0.044, 2.401, 8.374], [-2.506, 4.91, 8.42], [0.195, 4.937, 8.469], [1.329, 3.419, 9.713], [-1.784, 1.814, 9.84], [-1.114, 4.612, 10.128], [-4.505, 3.129, 10.226], [-0.233, 2.62, 11.933], [0.98, 5.096, 11.947], [-2.768, 3.881, 11.97], [-1.533, 6.368, 12.026], [1.627, 3.229, 13.928], [-2.154, 1.98, 13.889], [0.352, 0.716, 13.904], [-0.88, 4.488, 13.909], [0.987, 5.127, 15.854], [-2.779, 3.852, 15.846], [-1.516, 6.384, 15.846], [-0.273, 2.596, 15.851], [1.621, 3.223, 17.742], [-2.153, 1.982, 17.822], [0.364, 0.708, 17.796], [-0.896, 4.495, 17.796]]}, "structure_relaxed_in_r2scan": {"lattice_angstrom": [[2.518, 5.035, 0.0], [-5.035, 2.518, 0.0], [0.423, 1.979, 31.556]], "species": ["Rh", "Rh", "Rh", "Rh", "Rh", "Zr", "Rh", "Zr", "O", "O", "O", "O", "O", "C", "C", "C", "C", "C", "C", "C", "C", "C", "C", "C", "C", "C", "C", "C", "C", "C", "C", "C", "C", "C", "C", "C", "C", "C", "C", "C", "C", "C", "C", "C", "C", "C", "C", "C", "C", "C", "C", "C", "C", "C", "C", "C", "C", "C", "C", "C", "C", "C", "C", "C", "C", "C", "C", "C", "C", "C", "C", "C", "C", "C", "C", "C", "C", "C", "C", "C", "C", "C", "C", "C", "C", "C", "C", "C", "C", "C", "C", "C", "C", "C", "C", "C", "C", "C", "O", "O", "O", "O", "O", "Zr", "Zr", "Rh", "Rh", "Rh", "Rh", "Rh", "Rh", "Zr", "Zr", "Rh", "Rh", "Rh", "Rh", "Rh", "Rh", "Zr", "Zr", "Rh", "Rh"], "cartesian_positions_angstrom": [[0.407, 3.095, -11.89], [-0.83, 0.61, -11.884], [-2.159, 4.404, -11.907], [-3.358, 1.893, -11.895], [-1.469, 2.5, -10.029], [-0.259, 4.995, -10.182], [-2.739, 6.313, -9.996], [-3.994, 3.815, -9.772], [-2.626, 4.921, -8.441], [2.503, 5.087, -8.391], [-0.013, 2.529, -8.394], [-2.668, 2.482, -8.274], [-0.069, 5.053, -8.257], [-2.97, 5.025, -7.121], [2.103, 5.049, -7.088], [0.369, 2.527, -7.078], [-2.539, 2.513, -7.051], [0.418, 5.05, -7.038], [-2.576, 3.784, -6.266], [-2.6, 6.288, -6.278], [-0.006, 1.264, -6.234], [0.074, 3.786, -6.227], [-2.459, 1.266, -6.225], [-1.278, 6.276, -5.402], [-1.251, 3.798, -5.395], [-3.795, 3.727, -5.319], [-1.242, 1.313, -5.309], [1.263, 3.771, -5.278], [-1.262, 5.037, -4.483], [-3.782, 2.491, -4.459], [-1.257, 2.544, -4.452], [-3.778, 5.022, -4.432], [1.266, 5.049, -4.43], [0.0, 5.036, -3.561], [-2.518, 2.518, -3.561], [-2.518, 5.036, -3.561], [0.0, 0.0, -3.561], [0.0, 2.518, -3.561], [0.0, 6.294, -2.67], [-2.518, 3.777, -2.67], [-2.518, 6.294, -2.67], [0.0, 1.259, -2.67], [0.0, 3.777, -2.67], [1.259, 3.777, -1.78], [-1.259, 1.259, -1.78], [-1.259, 3.777, -1.78], [-1.259, 6.294, -1.78], [-3.777, 3.777, -1.78], [1.259, 5.036, -0.89], [-1.259, 2.518, -0.89], [-1.259, 5.036, -0.89], [-3.777, 2.518, -0.89], [1.259, 2.518, -0.89], [-2.518, 5.036, 0.0], [0.0, 0.0, 0.0], [0.0, 2.518, 0.0], [0.0, 5.036, 0.0], [-2.518, 2.518, 0.0], [-2.518, 6.294, 0.89], [0.0, 1.259, 0.89], [0.0, 3.777, 0.89], [-2.518, 1.259, 0.89], [-2.518, 3.777, 0.89], [-1.259, 3.777, 1.78], [-1.259, 6.294, 1.78], [-3.777, 3.777, 1.78], [1.259, 3.777, 1.78], [-1.259, 1.259, 1.78], [-1.259, 5.036, 2.67], [-3.777, 2.518, 2.67], [1.259, 2.518, 2.67], [1.259, 5.036, 2.67], [-1.259, 2.518, 2.67], [0.0, 2.518, 3.561], [0.0, 5.036, 3.561], [-2.518, 2.518, 3.561], [-2.518, 5.036, 3.561], [0.0, 0.0, 3.561], [-2.526, 3.785, 4.431], [0.015, 3.773, 4.434], [-0.028, 1.263, 4.449], [-2.499, 6.287, 4.46], [0.004, 6.292, 4.483], [-1.247, 3.78, 5.284], [-3.832, 3.798, 5.301], [1.303, 3.753, 5.327], [-1.277, 1.27, 5.399], [-1.24, 6.276, 5.395], [-3.782, 2.581, 6.208], [-1.262, 2.593, 6.238], [1.25, 2.506, 6.246], [1.251, 4.98, 6.261], [-1.246, 4.954, 6.284], [-2.541, 2.939, 7.028], [-2.511, 7.51, 7.03], [-0.007, 2.883, 7.102], [-2.524, 4.608, 7.085], [0.023, 4.581, 7.134], [-2.598, 2.476, 8.255], [-2.501, 7.281, 8.233], [-0.041, 2.447, 8.411], [-2.531, 4.948, 8.404], [0.155, 4.935, 8.464], [1.3, 3.372, 9.83], [-2.201, 1.798, 10.022], [-1.218, 4.504, 10.003], [-4.765, 3.275, 10.02], [-0.439, 2.618, 11.864], [0.799, 5.079, 11.943], [-2.947, 3.832, 11.846], [-1.671, 6.438, 11.841], [1.467, 3.208, 13.847], [-2.348, 1.981, 13.838], [0.179, 0.703, 13.832], [-1.066, 4.48, 13.814], [0.832, 5.133, 15.761], [-2.959, 3.844, 15.774], [-1.684, 6.354, 15.774], [-0.454, 2.593, 15.758], [1.444, 3.225, 17.662], [-2.317, 1.964, 17.717], [0.188, 0.703, 17.718], [-1.072, 4.485, 17.706]]}}], "notes_on_the_results": {"notes": ["the search could add or remove atoms at the chemical potentials given, as if from a reservoir, and the interface energy includes what that gained; had the two crystals been their only source, with pure elements left over, the same cells would give −2.11 J/m², or less if those elements reacted in turn"]}, "run_times": ["structure search with the learned potential PET-MAD (123 atoms): 1,098 s on 16 vCPUs (AMD EPYC).", "r²SCAN relaxation in our DFT code (123 atoms): 203 s on 16 vCPUs (Intel Xeon).", "r²SCAN single point in our DFT code (123 atoms): 572 s on 16 vCPUs (Intel Xeon)."]}